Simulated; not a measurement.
{"subject": "A step of wet etching: the Si–H bond of SiH(SiH₃)₂–H, attacked in water by HF, with 2 further water molecules", "context": "The cluster is a free molecule that stands for one site of silicon, with no lattice to hold it. The etchant is met in dilute HF. Clusters and etchants are crossed systematically, so this needn't be a workable etch, and one step's rate isn't a film's etch rate.", "cluster_smiles": "[SiH3][SiH:1]([SiH3])[H:2]", "etchant_smiles": "[FH:3]", "numbered_atoms": "1 is the centre, 2 leaves it, and 3 or an atom like it attacks. Protons on N, O, S and halogens are free to move, so the names are of the starting forms.", "total_charge": 0, "method": {"search": "A learned potential (OrbMol-v2), with a correction for the solvent that we fitted to DFT, searched at random for the complexes, intermediates and saddles, with protons passing directly or by way of the other molecules. It kept only paths on which the named etchant breaks the named bond, though a water may bind the centre too, and which leave the cluster's other bonds whole. So an attack by another of the molecules, on another bond or on a capping group may be faster. Most of that search ran on a quicker network that we taught to copy the potential, which then refined the lowest. All structures are closed shells, so no path by way of radicals, or of the solid's own electrons and holes, was searched.", "structures_and_vibrations": "B3LYP-D4 in PySCF, in a C-PCM continuum of water with SMD's radii (but at least 2 Å for metals), then converged the lowest candidates, followed each saddle downhill to both its ends by relaxations in short steps, and gave the vibrations, by differences of its forces. Its basis is def2-SVP on H to F, and def2-TZVP on heavier atoms without the main groups' f functions, with diffuse functions on N, chalcogens and halogens. Every structure, vibration and energy here is from DFT or beyond. ", "energies": "Final energies are single points by PySCF, in the def2-TZVPD basis with density fitting, in SMD's continuum of water at 25 °C, with SMD18's radii for Br and I and at least 2 Å for each metal. Elements past Kr have def2's scalar-relativistic core potentials, and there is no other relativity, no spin–orbit coupling and no counterpoise correction. The second continuum is C-PCM, with 1.2 times the van der Waals radii (1.32 Å for H, and at least 2.4 Å for metals) and no surface tensions. The values in a vacuum are on the same structures. There most ions with two or more negative charges don't bind their last electrons, which only the basis holds in. CCSD(T) is a composite estimate of its basis limit in a vacuum, with ωB97M-V's solvation energy added: Hartree–Fock in quadruple zeta, MP2's correlation extrapolated from triple and quadruple zeta (both by PySCF), and Psi4's DLPNO-CCSD(T) less its local MP2 in triple zeta, with its normal cut-offs, but for a tight one on pairs and looser ones on triples. The bases are jun-cc-pV(n+d)Z for H, B to F and Al to Cl, cc-pwCVnZ for the d block, and aug-cc-pwCVnZ less its highest diffuse shell for the heavier p block, with core potentials from Cu on. The d block's outer cores and the heavier p block's d shells are correlated, and other cores are frozen. On 14 small reactions of ours, the local approximation was 0.014 eV (0.6% of their mean size) from canonical CCSD(T) on average, and at most 0.04 eV (3%), and bound every complex a little too weakly.", "charges_and_bond_orders": "Charges, Wiberg's bond orders (both in intrinsic atomic orbitals) and frontier levels are ωB97M-V's in SMD. Atoms are numbered by their lines in that point's own structure, and angles are in degrees.", "free_energies": "A free energy adds to each method's energy the zero-point and thermal terms of a rigid rotor and harmonic oscillator, with Grimme's free-rotor entropy for soft modes, at 1 mol/L. Each state is the lowest arrangement that was found for it, with no symmetry number or entropy of conformers, so values are for one bond. Changes of conformer and of hydrogen bonds, the moves of protons away from an intermediate's centre or within the reactants' and products' complexes, and a metal's uptake of water are all taken to be fast.", "barriers_and_rates": "The barrier is the largest rise in free energy along the path, from the separate reactants, their complex, or any intermediate that is reached before that rise's top. B3LYP-D4, with estimated thermal terms, judges which minima off the path are so reached. But where such a minimum seemed deep enough to raise the barrier, and its way in lay within about 30 kJ/mol of that top, ωB97M-V at 25 °C settles it for all methods. Every method's barrier is along the path that is lowest by ωB97M-V, which needn't be its own lowest. Rates are Eyring's, with no tunnelling or recrossing. The continuum is that of pure water at 25 °C at every temperature, which is a rough stand-in for a hot or concentrated bath, and its own entropy is counted in the energy. Bringing molecules together costs a gas's entropy here, so a barrier from the separate reactants probably grows too fast with temperature, by roughly 15 kJ/mol in 100 K, and these rates give no reliable activation energy."}, "known_errors": "These calculations missed their check against measurements, in every method. On 31 measured rates of molecules in water, ωB97M-V's barriers are 13 kJ/mol (17%) off on average, which is over a hundredfold in rate. It orders 49 of 53 clearly different pairs of molecules' rates rightly, but its differences are about as far off as the measured ones are large. Against 19 etch rates of Si, Ge and their compounds, each taken as one site's barrier, it's 27 kJ/mol (30%) off, and orders only 16 of 21 clear pairs rightly, so it doesn't predict selectivities. Its 22 activation energies are 30 kJ/mol (51%) too low on average. No molecule tested an oxidation, fluoride's attack on Si, or any bond of Si or Ge but Si–O, and nothing tested HfO₂, ZrO₂, a low-k film or any III–V compound but AlN. For Si–Si and Si–H bonds, ωB97M-V's barriers are 4 kJ/mol (5%) off on average against five etch rates of silicon, in baths with no oxidant. In our own tests, three new searches in place of the one, with an earlier and less thorough way of following them up, moved 102 barriers by 4 kJ/mol (6%) on average, 13 of them by over 10, and by at most 26. Converging and vibrating the structures again in a triple-zeta basis on every atom moved 21 smaller cases' barriers by 1.2 kJ/mol (1.4%) on average, and by at most 4. The forces leave out the grid's response. Adding it, on a finer grid, moved 34 structures' free energies by 0.3 kJ/mol on average (0.4% of a typical barrier), and by at most 3.", "separate_reactants": {"about": "The zero of every level is the cluster alone at 1 mol/L, and the etchant together with its waters at 1 mol/L, each in the continuum.", "cluster": {"centre": "Si2", "centre's_charge": 0.2, "centre's_neighbours": [{"atoms": "Si2–H7", "group": "H, which leaves", "length_ang": 1.489, "bond_order": 0.96, "charge": -0.11}, {"atoms": "Si2–Si1", "group": "SiH₃", "length_ang": 2.347, "bond_order": 1.01, "charge": 0.4, "angle_from_the_leaving_atom": 110}, {"atoms": "Si2–Si3", "group": "SiH₃", "length_ang": 2.348, "bond_order": 1.01, "charge": 0.4, "angle_from_the_leaving_atom": 110}, {"atoms": "Si2–H8", "group": "H", "length_ang": 1.489, "bond_order": 0.96, "charge": -0.11, "angle_from_the_leaving_atom": 108}], "highest_filled_eV": -9.796, "lowest_empty_eV": 1.121}, "etchant_with_its_waters": {"molecules": "HF + 2 H₂O", "highest_filled_eV": -11.916}}, "mechanism": "associative: the centre takes a new group, and the bond breaks afterwards", "lowest_path_found": [{"point": "the reactants' complex", "molecules": "Si₃H₈ + HF + 2 H₂O", "free_energy_at_25_C_kJ_per_mol": {"ωB97M-V": 28.8, "PBE0-D3(BJ)": 26.9, "r²SCAN-D4": 28.3, "LC-ωPBE-D3(BJ)": 27.5, "CCSD(T)": 30.9, "ωB97M-V in C-PCM": 35.9}, "energy_without_thermal_terms_by_ωB97M-V_kJ_per_mol": -15.8, "centre": "Si2", "centre's_charge": 0.19, "centre's_neighbours": [{"atoms": "Si2–H4", "group": "H, which leaves", "length_ang": 1.489, "bond_order": 0.96, "charge": -0.11}, {"atoms": "Si2–Si1", "group": "SiH₃", "length_ang": 2.347, "bond_order": 1.01, "charge": 0.4, "angle_from_the_leaving_atom": 109}, {"atoms": "Si2–Si3", "group": "SiH₃", "length_ang": 2.348, "bond_order": 1.01, "charge": 0.4, "angle_from_the_leaving_atom": 109}, {"atoms": "Si2–H11", "group": "H", "length_ang": 1.489, "bond_order": 0.96, "charge": -0.12, "angle_from_the_leaving_atom": 108}]}, {"point": "saddle 1", "what": "Between the two ends of its descents, Si2–F5 forms, H16 moves from O6 to O7 and H18 moves from F5 to O6.", "unstable_mode_per_cm": "82i", "that_mode_mostly_changes": ["F5–H18"], "free_energy_at_25_C_kJ_per_mol": {"ωB97M-V": 114.8, "PBE0-D3(BJ)": 115.5, "r²SCAN-D4": 110.8, "LC-ωPBE-D3(BJ)": 123.2, "CCSD(T)": 134.4, "ωB97M-V in C-PCM": 139.7}, "energy_without_thermal_terms_by_ωB97M-V_kJ_per_mol": 60.7, "centre": "Si2", "centre's_charge": 0.57, "centre's_neighbours": [{"atoms": "Si2–H4", "group": "H, which leaves", "length_ang": 1.491, "bond_order": 0.91, "charge": -0.17}, {"atoms": "Si2–Si1", "group": "SiH₃", "length_ang": 2.499, "bond_order": 0.78, "charge": 0.17, "angle_from_the_leaving_atom": 93}, {"atoms": "Si2–Si3", "group": "SiH₃", "length_ang": 2.349, "bond_order": 0.96, "charge": 0.31, "angle_from_the_leaving_atom": 118}, {"atoms": "Si2–F5", "group": "F", "length_ang": 1.795, "bond_order": 0.34, "charge": -0.71, "hydrogen_bonds_accepted": 0, "angle_from_the_leaving_atom": 92}, {"atoms": "Si2–H11", "group": "H", "length_ang": 1.501, "bond_order": 0.87, "charge": -0.19, "angle_from_the_leaving_atom": 119}], "other_changing_bonds": [{"atoms": "F5–H18", "length_ang": 2.478, "bond_order": 0}, {"atoms": "O6–H16", "length_ang": 1.339, "bond_order": 0.31}, {"atoms": "O7–H16", "length_ang": 1.112, "bond_order": 0.52}]}, {"point": "intermediate 1", "what": "an adduct", "molecules": "Si₃H₈F⁻ + H₃O⁺ + H₂O", "free_energy_at_25_C_kJ_per_mol": {"ωB97M-V": 110.2, "PBE0-D3(BJ)": 107.9, "r²SCAN-D4": 105.0, "LC-ωPBE-D3(BJ)": 119.1, "CCSD(T)": 128.4, "ωB97M-V in C-PCM": 134.3}, "energy_without_thermal_terms_by_ωB97M-V_kJ_per_mol": 60.6, "centre": "Si2", "centre's_charge": 0.6, "centre's_neighbours": [{"atoms": "Si2–H4", "group": "H, which leaves", "length_ang": 1.504, "bond_order": 0.85, "charge": -0.2}, {"atoms": "Si2–Si1", "group": "SiH₃", "length_ang": 2.347, "bond_order": 0.96, "charge": 0.32, "angle_from_the_leaving_atom": 120}, {"atoms": "Si2–Si3", "group": "SiH₃", "length_ang": 2.511, "bond_order": 0.77, "charge": 0.17, "angle_from_the_leaving_atom": 88}, {"atoms": "Si2–F5", "group": "F", "length_ang": 1.779, "bond_order": 0.35, "charge": -0.71, "hydrogen_bonds_accepted": 0, "angle_from_the_leaving_atom": 90}, {"atoms": "Si2–H11", "group": "H", "length_ang": 1.495, "bond_order": 0.89, "charge": -0.17, "angle_from_the_leaving_atom": 119}]}, {"point": "saddle 2", "what": "Between the two ends of its descents, Si2–H4 breaks and H19 moves from O7 to H4.", "unstable_mode_per_cm": "108i", "that_mode_mostly_changes": ["H4–H19"], "free_energy_at_25_C_kJ_per_mol": {"ωB97M-V": 108.4, "PBE0-D3(BJ)": 109.0, "r²SCAN-D4": 103.9, "LC-ωPBE-D3(BJ)": 114.8, "CCSD(T)": 125.0, "ωB97M-V in C-PCM": 130.3}, "energy_without_thermal_terms_by_ωB97M-V_kJ_per_mol": 61.5, "note": "By ωB97M-V, with the thermal terms, it lies under a neighbouring minimum, and so is no barrier from that side.", "centre": "Si2", "centre's_charge": 0.49, "centre's_neighbours": [{"atoms": "Si2–H4", "group": "H, which leaves", "length_ang": 1.59, "bond_order": 0.72, "charge": -0.31}, {"atoms": "Si2–Si1", "group": "SiH₃", "length_ang": 2.346, "bond_order": 0.96, "charge": 0.35, "angle_from_the_leaving_atom": 86}, {"atoms": "Si2–Si3", "group": "SiH₃", "length_ang": 2.345, "bond_order": 0.96, "charge": 0.34, "angle_from_the_leaving_atom": 87}, {"atoms": "Si2–F5", "group": "F", "length_ang": 1.797, "bond_order": 0.33, "charge": -0.71, "hydrogen_bonds_accepted": 0, "angle_from_the_leaving_atom": 177}, {"atoms": "Si2–H11", "group": "H", "length_ang": 1.512, "bond_order": 0.85, "charge": -0.2, "angle_from_the_leaving_atom": 90}], "other_changing_bonds": [{"atoms": "H4–H19", "length_ang": 2.182, "bond_order": 0}]}, {"point": "the products' complex", "molecules": "Si₃H₇F + H₂ + 2 H₂O", "free_energy_at_25_C_kJ_per_mol": {"ωB97M-V": -34.6, "PBE0-D3(BJ)": -16.3, "r²SCAN-D4": -28.7, "LC-ωPBE-D3(BJ)": -25.3, "CCSD(T)": -28.2, "ωB97M-V in C-PCM": -34.4}, "energy_without_thermal_terms_by_ωB97M-V_kJ_per_mol": -65.3, "centre": "Si2", "centre's_charge": 0.72, "centre's_neighbours": [{"atoms": "Si2–H4", "group": "H₂, which leaves", "length_ang": 3.503, "bond_order": 0, "charge": 0.01}, {"atoms": "Si2–Si1", "group": "SiH₃", "length_ang": 2.348, "bond_order": 0.97, "charge": 0.37}, {"atoms": "Si2–Si3", "group": "SiH₃", "length_ang": 2.348, "bond_order": 0.97, "charge": 0.37}, {"atoms": "Si2–F5", "group": "F", "length_ang": 1.671, "bond_order": 0.54, "charge": -0.62, "hydrogen_bonds_accepted": 0}, {"atoms": "Si2–H11", "group": "H", "length_ang": 1.482, "bond_order": 0.92, "charge": -0.14}], "imaginary_modes_counted_as_real_per_cm": ["30i"]}], "barrier": {"at_25_C_kJ_per_mol": {"ωB97M-V": 114.8, "PBE0-D3(BJ)": 115.5, "r²SCAN-D4": 110.8, "LC-ωPBE-D3(BJ)": 123.2, "CCSD(T)": 134.4, "ωB97M-V in C-PCM": 139.7}, "range_over_the_methods_kJ_per_mol": 28.9, "that_range_as_percent_of_ωB97M-V's_barrier": 25, "by_ωB97M-V_it_runs": "from the separate reactants to saddle 1", "its_parts_by_ωB97M-V_kJ_per_mol": {"energy_in_a_vacuum": 129.0, "the_continuum": -68.4, "zero_point_energy": 5.0, "thermal_enthalpy": -1.2, "minus_T_times_entropy": 50.3}, "the_same_rise_by_the_structures'_B3LYP-D4_kJ_per_mol": 139.3}, "rates": [{"celsius": 25, "barrier_by_ωB97M-V_kJ_per_mol": 114.8, "log10_of_the_rate_per_second_with_1_mol_per_L_of_etchant": {"ωB97M-V": -7.3, "PBE0-D3(BJ)": -7.4, "r²SCAN-D4": -6.6, "LC-ωPBE-D3(BJ)": -8.8, "CCSD(T)": -10.8, "ωB97M-V in C-PCM": -11.7}, "log10_of_the_dilute_rate_constant_from_the_separate_reactants_by_ωB97M-V_L_per_mol_s": -7.3}, {"celsius": 80, "barrier_by_ωB97M-V_kJ_per_mol": 124.1, "log10_of_the_rate_per_second_with_1_mol_per_L_of_etchant": {"ωB97M-V": -5.5, "PBE0-D3(BJ)": -5.6, "r²SCAN-D4": -4.9, "LC-ωPBE-D3(BJ)": -6.7, "CCSD(T)": -8.4, "ωB97M-V in C-PCM": -9.2}}], "another_path": {"mechanism": "direct: no adduct of the new group was found to lie on the path", "points": ["the reactants' complex", {"point": "saddle 3", "what": "Between the two ends of its descents, Si2–F5 forms, Si2–H4 breaks, H15 moves from O7 to O6, H17 moves from O6 to H4 and H18 moves from F5 to O7.", "unstable_mode_per_cm": "767i", "that_mode_mostly_changes": ["H4–H17", "O6–H17"], "free_energy_at_25_C_kJ_per_mol": {"ωB97M-V": 129.1, "PBE0-D3(BJ)": 120.4, "r²SCAN-D4": 107.0, "LC-ωPBE-D3(BJ)": 135.4, "CCSD(T)": 142.2, "ωB97M-V in C-PCM": 140.4}, "energy_without_thermal_terms_by_ωB97M-V_kJ_per_mol": 82.6, "centre": "Si2", "centre's_charge": 0.61, "centre's_neighbours": [{"atoms": "Si2–H4", "group": "H, which leaves", "length_ang": 1.723, "bond_order": 0.42, "charge": -0.3}, {"atoms": "Si2–Si1", "group": "SiH₃", "length_ang": 2.35, "bond_order": 0.95, "charge": 0.36, "angle_from_the_leaving_atom": 82}, {"atoms": "Si2–Si3", "group": "SiH₃", "length_ang": 2.348, "bond_order": 0.96, "charge": 0.35, "angle_from_the_leaving_atom": 87}, {"atoms": "Si2–F5", "group": "F", "length_ang": 1.707, "bond_order": 0.49, "charge": -0.61, "hydrogen_bonds_accepted": 1, "angle_from_the_leaving_atom": 82}, {"atoms": "Si2–H11", "group": "H", "length_ang": 1.525, "bond_order": 0.8, "charge": -0.23, "angle_from_the_leaving_atom": 170}], "other_changing_bonds": [{"atoms": "H4–H17", "length_ang": 1.101, "bond_order": 0.29}, {"atoms": "O6–H15", "length_ang": 1.031, "bond_order": 0.64}, {"atoms": "O6–H17", "length_ang": 1.137, "bond_order": 0.51}, {"atoms": "O7–H15", "length_ang": 1.538, "bond_order": 0.18}]}, "the products' complex"], "barrier_at_25_C_kJ_per_mol": {"ωB97M-V": 129.1, "PBE0-D3(BJ)": 120.4, "r²SCAN-D4": 107.0, "LC-ωPBE-D3(BJ)": 135.4, "CCSD(T)": 142.2, "ωB97M-V in C-PCM": 140.4}}, "net_reaction": {"about": "That bond's reaction with the neutral reagent, between separate molecules in the continuum with no explicit water, each at 1 mol/L but for water, which is pure. Against eight measured equilibria, ωB97M-V's net reactions are 28 kJ/mol (109%) too favourable for the four in which HF replaces a borate's OH, and 6 (47%) off on average for the rest. Against the NBS tables (Wagman et al., J. Phys. Chem. Ref. Data 11, Suppl. 2, 1982), ωB97M-V in SMD hydrates a lone HF 14 kJ/mol (43%) too weakly, and a water 4 kJ/mol (16%) too strongly, which by itself makes the side with HF too high.", "smiles": "F + [SiH3][SiH2][SiH3] >> F[SiH]([SiH3])[SiH3] + [H][H]", "free_energy_at_25_C_kJ_per_mol": {"ωB97M-V": -73.3, "PBE0-D3(BJ)": -63.7, "r²SCAN-D4": -78.0, "LC-ωPBE-D3(BJ)": -67.9, "CCSD(T)": -70.8, "ωB97M-V in C-PCM": -77.9}, "energy_without_thermal_terms_by_ωB97M-V_kJ_per_mol": -69.1}, "starts_in_the_search": 9222, "series": ["Si–H, with H or SiH₃ on the centre, in which what changes is the number of SiH₃ groups on the centre", "MH–H with two M′H₃ groups, in which what changes is the elements M and M′", "SiH(SiH₃)₂–H with each etchant"], "structures_ang": {"the separate cluster": ["Si 0.111 -1.782 0.814", "Si -0.860 0.305 0.353", "Si 0.521 1.559 -1.073", "H 0.327 -2.533 -0.451", "H 1.427 -1.596 1.481", "H -0.759 -2.597 1.703", "H -2.189 0.105 -0.289", "H -1.071 1.049 1.626", "H -0.070 2.893 -1.359", "H 0.709 0.839 -2.360", "H 1.854 1.757 -0.445"], "the reactants' complex": ["Si -1.824 1.144 -2.021", "Si -0.183 -0.500 -1.677", "Si 1.768 0.447 -0.779", "H 0.140 -1.154 -2.975", "F 2.592 -1.157 2.894", "O -1.180 0.562 2.024", "O 0.300 -1.694 2.210", "H -3.043 0.566 -2.647", "H -2.208 1.760 -0.724", "H -1.298 2.212 -2.912", "H -0.709 -1.546 -0.757", "H 2.376 1.374 -1.770", "H 2.767 -0.599 -0.436", "H 1.448 1.220 0.450", "H -0.254 -0.876 2.094", "H -0.664 1.277 1.618", "H -1.966 0.482 1.460", "H 0.274 -2.151 1.354", "H 1.662 -1.367 2.595"], "saddle 1": ["Si 0.549 2.257 0.466", "Si 1.172 -0.063 1.155", "Si 1.588 -0.566 -1.102", "H 2.308 0.401 2.001", "F 1.383 -1.761 1.698", "O -1.739 -2.057 0.379", "O -2.382 0.055 -0.682", "H 1.330 3.077 -0.526", "H 0.314 3.221 1.598", "H -0.824 2.218 -0.184", "H -0.211 -0.096 1.737", "H 2.802 0.179 -1.549", "H 1.813 -2.000 -1.457", "H 0.468 -0.087 -1.963", "H -1.446 -2.708 -0.282", "H -2.057 -0.898 -0.209", "H -1.786 0.794 -0.415", "H -0.983 -1.935 0.984", "H -2.299 -0.029 -1.651"], "intermediate 1": ["Si 2.199 0.147 -0.255", "Si 0.377 0.873 -1.543", "Si -0.612 1.965 0.490", "H -0.872 0.037 -1.623", "F 0.963 0.120 -3.045", "O -1.313 -2.295 -0.389", "O -0.892 -1.526 1.879", "H 3.246 -0.655 -0.956", "H 1.729 -0.680 0.894", "H 2.893 1.328 0.339", "H 0.394 2.220 -2.189", "H 0.170 3.069 1.151", "H -1.951 2.606 0.237", "H -0.935 1.083 1.684", "H -2.245 -2.553 -0.502", "H -1.095 -1.890 0.827", "H 0.016 -1.784 2.126", "H -1.172 -1.529 -0.986", "H -0.901 -0.538 1.860"], "saddle 2": ["Si -0.848 -1.017 -1.631", "Si -0.415 0.982 -0.483", "Si -2.200 2.411 0.041", "H -0.790 0.184 0.839", "F 0.085 1.894 -1.949", "O 2.425 -2.401 0.673", "O 1.849 -0.366 1.911", "H -0.784 -1.003 -3.124", "H -2.206 -1.520 -1.267", "H 0.106 -2.085 -1.195", "H 0.967 1.243 0.072", "H -3.440 1.599 0.218", "H -1.962 3.089 1.351", "H -2.535 3.493 -0.933", "H 2.107 -1.281 1.352", "H 3.284 -2.304 0.226", "H 1.774 -2.542 -0.038", "H 1.241 -0.603 2.637", "H 1.343 0.229 1.299"], "the products' complex": ["Si 1.505 -0.749 -1.329", "Si -0.407 0.600 -1.526", "Si -1.967 0.465 0.225", "H -1.393 -2.737 -1.119", "F -1.214 -0.003 -2.860", "O 0.921 1.652 0.458", "O 1.082 0.284 2.834", "H 1.608 -1.310 0.042", "H 2.740 0.028 -1.616", "H 1.444 -1.884 -2.290", "H -0.118 1.990 -1.953", "H -2.268 1.815 0.772", "H -3.244 -0.135 -0.249", "H -1.444 -0.382 1.328", "H 1.906 -0.224 2.898", "H 0.610 2.547 0.663", "H 0.384 -0.389 2.800", "H 0.986 1.191 1.330", "H -1.131 -2.761 -0.405"], "saddle 3": ["Si -1.427 2.604 0.121", "Si -0.598 0.623 -0.833", "Si 1.733 0.732 -1.087", "H -0.297 0.233 0.818", "F -1.399 -0.883 -0.784", "O 0.421 -1.550 1.963", "O -0.416 -3.249 0.251", "H -2.739 2.355 0.788", "H -0.496 3.095 1.178", "H -1.645 3.714 -0.853", "H -1.062 0.780 -2.277", "H 2.164 1.503 -2.289", "H 2.369 1.350 0.111", "H 2.310 -0.637 -1.223", "H 0.177 -2.323 1.327", "H 1.394 -1.498 2.002", "H 0.066 -0.628 1.400", "H -0.823 -2.559 -0.313", "H 0.268 -3.662 -0.300"]}, "run_times": ["search by a learned potential (OrbMol-v2) plus a model of solvation, 4 runs (8 to 19 atoms): 21 to 980 s each on 16 vCPUs (AMD EPYC).", "convergence of saddles, with the descents to their ends, by B3LYP-D4 in C-PCM water, in PySCF, 3 runs (19 atoms): 282 to 414 s each on 8 vCPUs (AMD EPYC, Intel Xeon).", "relaxation of the lowest candidates by B3LYP-D4 in C-PCM water, in PySCF, 3 runs (19 atoms): 171 to 257 s each on 8 vCPUs (AMD EPYC, Intel Xeon).", "vibrations by B3LYP-D4 in C-PCM water, in PySCF, 6 runs (19 atoms): 223 to 361 s each on 16 vCPUs (AMD EPYC, Intel Xeon).", "relaxation of the lowest candidates by B3LYP-D4 in C-PCM water, in PySCF, 5 runs (2 to 11 atoms): 12 to 59 s each on 4 vCPUs (AMD EPYC).", "vibrations by B3LYP-D4 in C-PCM water, in PySCF, 5 runs (2 to 11 atoms): 4 to 182 s each on 4 vCPUs (AMD EPYC).", "search by a learned potential (OrbMol-v2) plus a model of solvation, 2 runs (2 atoms): 11 to 13 s each on 4 vCPUs (AMD EPYC).", "def2-TZVPD single points in PySCF, in four functionals in SMD water, and in ωB97M-V also in C-PCM and a vacuum, 11 runs (2 to 19 atoms): 5 to 301 s each on 4 vCPUs (AMD EPYC, Intel Xeon)."]}